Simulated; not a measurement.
{"formula": "Sr2Pd4ZnSn3", "space_group": "P-4m2", "property": "Bader charges", "method": {"name": "r²SCAN, with Bader's analysis of the density", "program": "our DFT code", "known_error": "In our tests on over 100 crystals, our DFT code's and VASP's mean charges of an element differed by 0.01 e in the median, and by about 0.3 e at most, in perchlorates, where our DFT code's match a calculation with all the electrons."}, "notes": ["Sites are numbered by element in the order of the structure's list, and are given only where an element's atoms differ by 0.05 e or more.", "A Bader charge is not an oxidation state: in a salt it's usually smaller, and in an alloy it also counts how the atoms share the space.", "Our own script averages the atoms' charges, and gives any maximum of the density on a bond between two like atoms of a non-metal or metalloid to those atoms.", "Electrons between the atoms, as in an electride, count as an atom's unless the density has a maximum there.", "The values leave out spin–orbit coupling."], "values": {"mean_charges_e": {"Sr": 1.43, "Pd": -0.88, "Zn": 0.2, "Sn": 0.15}, "charges_of_unlike_sites_e": {"Pd1": -0.77, "Pd2": -0.77, "Pd3": -0.99, "Sn1": 0.11, "Sn2": 0.17}, "mean_basin_volumes_Å3": {"Sr": 19.4, "Pd": 24.2, "Zn": 17.4, "Sn": 24.0}}, "structure": {"cell": {"a": 4.63, "c": 10.504}, "sites": [["Sr", "2g", 0, 0.5, 0.2497], ["Pd", "1a", 0, 0, 0], ["Pd", "1b", 0.5, 0.5, 0], ["Pd", "2g", 0, 0.5, 0.621], ["Zn", "1c", 0.5, 0.5, 0.5], ["Sn", "1d", 0, 0, 0.5], ["Sn", "2g", 0, 0.5, 0.8736]], "relaxed_in": "r²SCAN", "starting_structure": "a calculated one from the Alexandria database"}, "ground_state": {"method": "r²SCAN", "program": "our DFT code", "energy_above_hull_meV_per_atom": 25, "magnetic_order": "none"}, "run_times": {"this_property": ["Our DFT code, r²SCAN single point with Bader charges (10 atoms, 384 k-points): 30 s on 4 vCPUs (AMD EPYC)."]}}